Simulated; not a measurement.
{"property": "adsorption energy", "adsorbate": "SiH3(NSi2H6)", "adsorbate_name": "trisilylamine", "adsorbate_formula": "H9NSi3", "surface": "θ-TaN(0001), with a full layer of NH in the places of the next N", "series": ["Adsorption of the monoaminosilanes on θ-TaN(0001), with a full layer of NH in the places of the next N, changing the amino group", "Adsorption of SiH3(NSi2H6) on NHx-ended nitrides, changing the nitride"], "definition": "The energy of the slab with one adsorbate, less those of the relaxed clean slab and the free adsorbate, so that a negative one means binding. It has no zero-point, thermal or spin–orbit term.", "method": "Plane-wave PAW DFT, with a dipole correction and Gaussian smearing of 0.2 eV, extrapolated to none. r²SCAN+rVV10 relaxed the slabs at a cutoff of 570 eV with a shifted 2×2 mesh, and their energies are single points with a shifted 3×3 mesh. rev-vdW-DF2 and vdW-DF2 each relaxed the lowest structure and its references again, with no search of its own (so a looser form may be lower in it) and with the slab scaled to its own lattice, at 510 eV (570 for vdW-DF2). The free adsorbate is in a box, at Γ with 0.01 eV of smearing, relaxed from a conformer that the learned potential OrbMol chose. The DFT code's cutoffs are the middle of a smooth edge, and its single points have its search for lower electronic states. The slab's runs have no spin.", "slab": "The slab was cut from the bulk crystal, with 7 atomic layers, and Ta outermost on both sides. The lowest 3 are held at the bulk's places. Its cell has 48 Ta, 48 N and 12 H, and one adsorbate on one side, which is 1.12 per nm².", "search": "The learned potential PET-MAD with D3 and another learned potential proposed poses from 240 starts and 48 further moves. DFT took a few steps in 10 trials, and went on to relax 4. The search was for the whole molecule, and didn't look for its reactions, whose products may lie much lower. Starts were put in contact, so a barrier may lie between the gas and a structure here.", "known_errors": "This sort of face wasn't checked against measurements. On others r²SCAN+rVV10 mostly bound small adsorbates too strongly, with mean errors of 23% for atoms, radicals and CO on bare metals, 31% for other molecules there and 41% on bare conducting compounds. Against the RPA on its own structures, on Cu, Ru, Mo and TiN, r²SCAN+rVV10 bound molecules more strongly by 0.42 eV on average (44%, in 38 cases), and atoms and radicals by 0.45 eV (12%, in 17). rev-vdW-DF2 did so by 21% and 13%. In 70 random cases, two searches that were at least as thorough as this one differed by over 0.05 eV in five (by up to 1.2 eV, or about 50%), and in a sixth only one of them found a minimum with the molecule whole. So a lower structure is missed in a few per cent or more. In 25 cases, 1.3 to 2 times the area moved the energy by 0.02 eV on average (1%), and 0.19 at most. On ten metallic faces two more held layers moved CO's and O's energies by 0.06 eV on average (2%), and by 0.13 at most.", "notes": ["θ-TaN has the structure of WC, and isn't the usual hexagonal phase, ε. Barrier films are mostly cubic or amorphous. The full, ordered layer is an idealised ending."], "adsorption_energy_eV": {"r²SCAN+rVV10": -0.55, "rev-vdW-DF2": -0.49, "vdW-DF2": -0.5}, "agreement": "The 3 functionals agree on the sign. They span 0.06 eV, or 11% of r²SCAN+rVV10's value.", "log10_of_the_desorption_rate_per_s": {"about": "Only an estimate, which takes the binding energy for the barrier. Its prefactor of 1e16 per second is assumed, and could be off by two or three powers of ten. Each 0.1 eV of error in the energy is about another, and r²SCAN+rVV10 mostly binds too strongly, so the true rate is probably higher, and may lie outside the range. A reaction may come first.", "150 °C": {"r²SCAN+rVV10": 9, "range_over_the_functionals": [9, 10]}, "300 °C": {"r²SCAN+rVV10": 11, "range_over_the_functionals": [11, 12]}}, "in_r²SCAN+rVV10": {"geometry": {"about": "A bond here is a distance within 0.4 Å of the sum of two covalent radii, or 0.3 Å with H.", "binding": "No atom of it is within bonding distance of the surface, and it has no ordinary hydrogen bond.", "pair_that_comes_nearest_to_a_bond_ang": {"adsorbate Si to surface H": 3.01}, "height_of_its_lowest_N_over_the_outermost_N_ang": 3.39, "largest_move_in_the_slab_but_for_H_ang": {"N": 0.01}, "shortest_distance_to_its_periodic_images_ang": 5.69}, "parts_of_the_energy_eV": {"straining_the_slab": 0.0, "straining_the_adsorbate": 0.05, "between_its_periodic_images_without_the_slab": -0.01, "joining_the_two_in_those_shapes": -0.59}, "rVV10's_term_within_the_whole_eV": -0.44, "bader_charges_e": {"net_on_the_adsorbate's_atoms": 0.0}, "dipole_of_the_free_adsorbate_debye": 0.01, "work_function_clean_and_covered_eV": [2.97, 3.11], "other_relaxed_structures": [{"binding": "No atom of it is within bonding distance of the surface, and it has no ordinary hydrogen bond.", "energy_from_the_same_zero_eV": -0.51}], "structure": {"about": "In Å, from the slab's nearest atom, with z along the outward normal.", "cell_ang": [[10.15, 0.0, 0.0], [-5.075, 8.79, 0.0], [0.0, 0.0, 32.0]], "adsorbate": ["Si -1.72 -2.99 2.51", "H -0.93 -4.06 1.85", "H -3.04 -2.84 1.85", "H -1.95 -3.39 3.92", "Si -1.72 0.02 2.50", "N -0.85 -1.49 2.39", "Si 0.88 -1.49 2.50", "H -3.05 -0.14 1.85", "H -1.94 0.42 3.92", "H -0.94 1.08 1.84", "H 1.41 -0.27 1.85", "H 1.34 -1.49 3.92", "H 1.42 -2.71 1.84"], "nearest_atoms_of_the_slab": ["H 0.00 0.00 0.00", "H 0.00 -2.97 0.00", "H -2.57 -1.48 0.00", "H -2.56 1.47 0.00", "H -2.56 -4.43 0.00", "H 2.55 -1.48 0.00", "H 2.52 -4.41 0.00", "H -0.01 -5.88 0.00", "H -0.01 2.91 0.00", "H 2.52 1.44 0.00", "H -5.08 -2.95 0.00", "H -5.08 -0.02 0.00", "N -0.01 -0.02 -1.01", "N -0.01 -2.96 -1.01", "N -2.55 -1.49 -1.01", "N -2.55 1.44 -1.01", "N 2.53 -1.49 -1.01", "N -2.55 -4.42 -1.01", "N -0.01 2.91 -1.01", "N 2.52 1.44 -1.01", "N 2.52 -4.42 -1.01", "N -0.01 -5.88 -1.01", "N -5.09 -2.95 -1.01", "N -5.09 -0.02 -1.01"]}}, "as_the_other_functionals_relaxed_it": {"rev-vdW-DF2": {"lattice_longer_by_percent": 0.3, "distance_from_its_Si_to_H_ang": 3.07}, "vdW-DF2": {"lattice_longer_by_percent": 2.7, "distance_from_its_Si_to_H_ang": 3.19}}, "orbital_levels_from_the_vacuum_eV": {"about": "An empty level within 1.2 eV of the vacuum is left out.", "r²SCAN+rVV10": {"free_adsorbate": {"highest_filled": -6.68}}}, "runs_below": "They are those on the slab with its adsorbate, and any that ran out of memory. The references' had like inputs, and are left out with their warnings. The first steps were stopped after six on purpose, which the DFT code can call a failure.", "run_times": ["relaxations with a learned potential, and not DFT (121 atoms): 36 s on one shared H100.", "search for poses with the learned potential PET-MAD-S 1.6.0 and D3 (121 atoms): 1,118 s on 16 vCPUs (Intel Xeon).", "r²SCAN+rVV10 first steps from several poses in the DFT code, 3 runs (121 atoms): 503 to 1,792 s each on 8 vCPUs (AMD EPYC, Intel Xeon).", "r²SCAN+rVV10 relaxation, 2 runs (121 atoms): 317 to 596 s each on 8 vCPUs (AMD EPYC, Intel Xeon).", "run in the DFT code that needed more memory, 2 runs: 1,282 to 1,847 s each on 8 vCPUs (AMD EPYC, Intel Xeon).", "r²SCAN+rVV10 single point (121 atoms): 434 s on 16 vCPUs (AMD EPYC).", "r²SCAN+rVV10 single point, 2 runs (121 atoms): 826 to 885 s each on 8 vCPUs (AMD EPYC).", "rev-vdW-DF2 relaxation (121 atoms): 207 s on 8 vCPUs (Intel Xeon).", "rev-vdW-DF2 single point (121 atoms): 396 s on 8 vCPUs (Intel Xeon).", "vdW-DF2 relaxation (121 atoms): 271 s on 8 vCPUs (AMD EPYC).", "vdW-DF2 single point (121 atoms): 374 s on 8 vCPUs (Intel Xeon)."]}